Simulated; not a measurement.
{"formula": "BaBiSe2F", "space_group": "P4/nmm", "property": "point defect", "of": {"defect": "F vacancy"}, "method": {"name": "r²SCAN+rVV10 supercell at one k-point, searched from several starting structures in PBEsol, corrected for its size, and set against HSE06's band edges", "program": "VASP 6.6.1, with our DFT code for the band edges and the permittivity, and pydefect 0.10.1 for the correction", "known_error": "Seven anion vacancies' levels were 0.6 eV from measured ones on average; formation energies were 0.5 eV off for Schottky and Frenkel pairs, nearly all in halides, and a like calculation of neutral oxygen vacancies was 0.8 eV off."}, "notes": ["Charges from +1 to −1 were calculated, in a supercell of 50 atoms whose images lie 9.5 Å apart. There, at one mean-value k-point, away from Γ, VASP relaxed five defect structures with PBEsol, and then, with r²SCAN+rVV10, the best at each charge that the defect held. A relaxation stops, often at its first step in the second functional, once it is predicted to gain under 4 meV more in the first or 8 meV in the second, and that gain is counted. One that runs out of steps may have up to 50 meV left. The size correction (after Kumagai and Oba) uses a static permittivity taken as 18 to over 200 by axis. In our DFT code's perturbation theory with r²SCAN a polar vibration is imaginary, at 78i cm⁻¹, so the crystal has no static permittivity of its own, and that vibration is taken as real and very soft.", "The remaining notes are on the crystal's structure and ground state.", "The ground state's two gaps alone don't show whether spin–orbit coupling has inverted the bands.", "Without spin–orbit coupling, the gap in r²SCAN+rVV10 of a compound of Pb, Bi or Po can be far wider than the real one, as it is in PbTe and Bi₂Te₃.", "With spin–orbit coupling a gap in r²SCAN+rVV10 is usually too narrow, unless the bands are inverted, so it needn't be nearer the real one than the gap without."], "caution": "Some of these results are doubtful; see the notes after them.", "values": {"host_band_gap_eV": 1.05, "stable_charges": [1, 0], "transition_levels": [{"charges": "+1/0", "above_valence_band_eV": 1.04, "below_conduction_band_eV": 0.0, "kind": "shallow donor"}], "formation_energy_with_fermi_level_at_valence_band_top_eV": {"+1": -0.74, "0": 0.3}, "formation_energy_with_fermi_level_in_mid_gap_eV": -0.22, "growth_for_these_energies": {"favours_the_defect": "most", "chemical_potentials_from_elements_at_0_K_eV": {"F": -4.35}, "in_equilibrium_with": ["the phases into which the crystal would decompose, in its place", "elemental Bi", "solid BaF₂ from the Materials Project", "solid BaBi₂Se₄ (structure by analogy)", "solid BaSe from the Materials Project"]}, "opposite_growth": {"chemical_potentials_from_elements_at_0_K_eV": {"F": -3.79}, "in_equilibrium_with": ["the phases into which the crystal would decompose, in its place", "elemental Se", "solid BaF₂ from the Materials Project", "solid BaBi₂Se₄ (structure by analogy)", "solid Bi₂Se₃ from the Materials Project"], "adds_to_formation_energy_eV": 0.56}}, "structure": {"origin_choice": 2, "cell": {"a": 4.263, "c": 14.737}, "sites": [["Ba", "2c", 0.25, 0.25, 0.1048], ["Bi", "2c", 0.25, 0.25, 0.6254], ["Se", "2c", 0.25, 0.25, 0.3952], ["Se", "2c", 0.25, 0.25, 0.8023], ["F", "2a", 0.75, 0.25, 0]], "relaxed_in": "r²SCAN+rVV10", "starting_structure": "a calculated one, made by putting other elements into a structure from the Materials Project or the Crystallography Open Database and relaxing it with the learned potential PET-OMat"}, "ground_state": {"method": "r²SCAN+rVV10", "program": "our DFT code", "energy_above_hull_meV_per_atom": 26, "magnetic_order": "none"}, "notes_on_the_results": {"notes": ["By its imaginary polar vibration the perfect crystal would distort at 0 K, and these numbers are for the undistorted form.", "Aligned by the mean electrostatic potential, HSE06's valence-band top lies 0.16 eV below r²SCAN+rVV10's, and its conduction-band bottom 0.03 eV above r²SCAN+rVV10's, whose gap is 0.86 eV with the supercell's settings. These values leave out spin–orbit coupling, which narrows the ground state's gap by 0.46 eV. Unless it is said below, a deep level stays put while those edges move, so its depth changes by that edge's shift.", "The level (+1/0) is shallow: no deeper state of its electron was found by a search that began in PBEsol, and a hydrogen-like model with a calculated band mass of 0.21 free-electron masses binds it by under 0.01 eV.", "At a charge of +1, its 4 nearest Ba (at first 2.63 Å away) move about 0.15 Å outwards, and its 4 nearest F (at first 3.01 Å away) move about 0.2 Å inwards.", "These energies put the crystal 26 meV per atom above its competing phases of other formulas, which is within the functional's error, so it is taken as level with them, which narrows the chemical potentials' range or fixes them.", "F₂ is taken as no richer than at 1000 K and 1 bar, and all else is at 0 K. With the Fermi level less than 0.74 eV above the valence-band top its energy is below zero, so it would form until it had pushed the Fermi level back."]}, "run_times": {"this_property": ["Our DFT code, r²SCAN single point, 2 runs (10 atoms): 9 s (32 k-points) and 13 s (144 k-points) on 4 vCPUs (AMD EPYC).", "Our DFT code, r²SCAN single point with band energies (10 atoms, 100 k-points, bands at 78 k-points): 11 s on 16 vCPUs (AMD EPYC).", "Our DFT code, r²SCAN single point with band energies, 5 runs (10 atoms, 100 k-points): from 10 s (bands at 10 k-points) to 14 s (bands at 17 k-points) on 4 vCPUs (AMD EPYC), summing to 62 s.", "Our DFT code, HSE06 single point with band energies (10 atoms, 98 k-points, bands at 1 k-point): 2.1 min on 16 vCPUs (AMD EPYC).", "Our DFT code, r²SCAN single point with band energies (10 atoms, 98 k-points, bands at 4 k-points): 9 s on 4 vCPUs (Intel Xeon).", "Our DFT code, r²SCAN DFPT Γ-point phonons, permittivity and Born charges with their ground state (10 atoms, 100 k-points, 588-point k-mesh for the density and further k-points of its own for the field's response): 81 s on 16 vCPUs (AMD EPYC).", "pydefect, finite-size charge corrections, 4 runs: 3 s each on 4 vCPUs (AMD EPYC), summing to 12 s.", "Its runs, timed or not, include those on the perfect crystal, and any on an element, but not those behind its hull of competing phases."]}}